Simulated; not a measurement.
{"formula": "HoCoO3", "space_group": "Pnma", "property": "relaxed structure and ground state", "method": {"name": "optB88-vdW", "program": "VASP 6.6.1", "in_general": "The crystal is relaxed with density functional theory in VASP, a plane-wave PAW code, using optB88-vdW, a nonlocal van der Waals functional, with spin. DFT starts from a learned potential's guess (PET-MAD or PET-OMat) where that lies near the starting structure, and from the starting structure too where the guess goes far. A few collinear magnetic orders are tried wherever a moment survives, and the relaxation keeps the starting symmetry unless such an order lowers it. All this is at 0 K, for perfectly ordered crystals, without zero-point energy, spin–orbit coupling or a Hubbard U. VASP gives the energies, forces and stresses, and our own optimiser moves the atoms and the cell, with the stress corrected for the finite cutoff.", "caveats": ["Holding 4f in the core can leave false steps in formation energy against La and Lu, which keep it in the valence. We haven't measured them in optB88-vdW. A frozen 4f shell overstates the lanthanides' contraction. In our r²SCAN tests against measured cells, insulators' volumes were typically 2% too large with Pr or Nd and 1 to 2% too small with Dy to Tm, against 0.5% too large with Y, La or Lu.", "Our PAW files hold the 4f electrons of Ho in the core, as those of a trivalent ion, so its 4f moments and levels are left out unless a method treats that shell by name."]}, "notes": ["Ho is calculated as trivalent, with its 4f electrons held in the core, so their moment and levels are left out.", "Holding 4f in the core can leave false steps in formation energy against La and Lu, which keep it in the valence. We haven't measured them in optB88-vdW. A frozen 4f shell overstates the lanthanides' contraction. In our r²SCAN tests against measured cells, insulators' volumes were typically 2% too large with Pr or Nd and 1 to 2% too small with Dy to Tm, against 0.5% too large with Y, La or Lu."], "structure": {"cell": {"a": 5.485, "b": 7.354, "c": 5.108}, "sites": [["Ho", "4c", 0.0768, 0.25, 0.4778], ["Co", "4a", 0, 0, 0], ["O", "4c", 0.4706, 0.25, 0.6041], ["O", "8d", 0.1972, 0.5511, 0.6891]], "relaxed_in": "optB88-vdW", "starting_structure": "a measured one from the Crystallography Open Database", "before_relaxation": {"space_group": "Pnma", "cell": {"a": 5.416, "b": 7.375, "c": 5.144}, "sites": [["Ho", "4c", 0.068, 0.25, 0.482], ["Co", "4a", 0, 0, 0], ["O", "4c", 0.4747, 0.25, 0.5957], ["O", "8d", 0.1999, 0.5485, 0.6952]]}}, "values": {"volume_Å3_per_atom": 10.3, "density_g_per_cm3": 8.76, "formation_energy_eV_per_atom": -2.623, "band_gap_eV": 0.47, "least_direct_gap_eV": 0.47, "magnetic_order_without_4f_moments": "none"}, "measured": ["Measured at an unlisted temperature: a = 5.416 Å, b = 7.375 Å and c = 5.144 Å (Alonso et al., Journal of Materials Chemistry 16, 1555, 2006; COD 7221402). The relaxed volume is 0.3% larger. In the measured cell, the relaxed fractional coordinates put every atom within 0.06 Å of its measured place."], "notes_on_the_results": {"notes": ["Relaxed HoCoO₃: space group Pnma, 20 atoms in the primitive cell, 10.30 Å³ per atom, 8.76 g/cm³", "Neighbours: Ho has 8 O at 2.21 to 2.55 Å [1 more O at 3.03 Å]. Co has 6 O (2 at 1.92 and 4 at 1.96 Å) [CoO₆ octahedron]. O1 has 2 Co at 1.92 Å (146° apart) and 2 Ho at 2.21 and 2.25 Å. O2 has 2 Co at 1.96 Å (146° apart) and 3 Ho (1 at 2.26, 1 at 2.42 and 1 at 2.55 Å). The shortest Ho–Co distance is 2.96 Å, Ho–Ho 3.60 Å and Co–Co 3.68 Å.", "Formation energy: −2.623 eV per atom, from hcp Ho (space group P6_3/mmc), ferromagnetic hcp Co (space group P6_3/mmc) and O₂ molecules.", "Magnetism: no moments. No lower state came from starting with parallel or opposed spins. Ho's 4f moment is left out, since its 4f electrons are held in the core.", "Band gap (optB88-vdW): 0.47 eV, direct, at Γ."]}, "run_times": {"this_calculation": ["VASP, optB88-vdW single point, 11 runs: from 50 s (20 atoms, 54 k-points, light settings) to 2.5 h (40 atoms, 32 k-points, spin-polarised, light settings) on 32 vCPUs, summing to 5.2 h.", "The learned potential PET-OMat, finite-difference Hessian to precondition DFT's relaxation, 3 runs (20 atoms): 9 to 11 s each on 4 vCPUs (Intel Xeon), summing to 29 s.", "VASP, optB88-vdW relaxation, 3 runs (20 atoms): from 5.3 min (54 k-points, 4 steps) to 57 min (96 k-points, spin-polarised, 10 steps) on 32 vCPUs, summing to 88 min.", "VASP, optB88-vdW single point with band energies (20 atoms, 96 k-points, bands at 142 k-points): 6.0 min on 32 vCPUs (Intel Xeon).", "Together these used 215 vCPU-hours."]}}